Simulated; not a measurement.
{"formula": "FeF3", "space_group": "R-3c", "property": "quasiparticle band gap", "method": {"name": "G₀W₀ from r²SCAN, without phonons or spin–orbit coupling, but for the values that name the coupling", "program": "VASP 6.6.1", "known_error": "In our tests on 16 magnetic insulators of 3d metals, G₀W₀ from r²SCAN missed the measured gap, mostly an optical one, by 0.35 eV on average and by 1.1 at worst, and was usually too narrow. Our tests of G₀W₀ on magnets broadened the response by 0.4 eV, and not by 0.1 as here, and didn't use VASP's spectral method."}, "notes": ["The d orbitals of Fe are filled as in the ground state, but neither r²SCAN nor G₀W₀ has a U.", "Excitations within a partly filled d shell can absorb light far below this gap.", "VASP gives the quasiparticle levels, in the ground state's magnetic order, and our own scripts extrapolate them in k-points and basis and interpolate them between k-points.", "Coordinates of k are in the reciprocal axes of the conventional cell.", "The remaining notes are on the crystal's structure and ground state.", "r²SCAN+U can choose the wrong magnetic order, or give one to a crystal that really has none."], "caution": "Some of these results are doubtful; see the notes after them.", "structure": {"cell": {"a": 5.142, "c": 13.426}, "sites": [["Fe", "6b", 0, 0, 0], ["F", "18e", 0.3973, 0, 0.25]], "relaxed_in": "r²SCAN+U (U = 2.5 eV on Fe)", "starting_structure": "a measured one from the Crystallography Open Database"}, "values": {"band_gap_eV": 5.68, "gap_type": "direct, or nearly so", "valence_top_at": "zone-boundary point k = (0.5, 0, 0.5)", "conduction_bottom_at": "zone-boundary point k = (0.5, 0, 0.5)", "least_direct_gap_eV": 5.68, "numerical_error_eV": 0.07, "band_gap_with_spin_orbit_eV": 5.66, "band_gap_in_r²SCAN_eV": 2.97, "quasiparticle_weight_at_valence_top": 0.71, "quasiparticle_weight_at_conduction_bottom": 0.65}, "ground_state": {"method": "r²SCAN+U", "program": "our DFT code", "energy_above_hull_meV_per_atom": 0, "band_gap_eV": 4.15, "magnetic_order": "antiferromagnetic"}, "notes_on_the_results": {"notes": ["Other k-points, in another valley or along a flat band, lie so near an edge in energy that whether the gap is direct is too close to tell.", "By their charge within the atoms' spheres, the states at the top are 48% F p and 44% Fe d, and those at the bottom 86% Fe d. In these runs r²SCAN's own gap is 2.97 eV. The electrons' permittivity ε∞, in the RPA on r²SCAN's orbitals, is 3.0 on the finest mesh. The quasiparticles' weights Z are 0.71 at the top and 0.65 at the bottom.", "Convergence: meshes of 8 and 16 k-points, with the screening and the empty bands cut off at 100 eV, put the two edge states 6.13 eV apart. Extrapolating the mesh changes that by −0.02 eV, and extrapolating the basis by −0.44 eV. These steps are numerical, and only their sum is G₀W₀'s gap. The basis's effect was found on a coarse mesh, with cutoffs of up to 400 eV, and carried to these states by a fit on their orbitals. The gap's numerical error is about ±0.07 eV, mostly from the basis.", "With spin–orbit coupling and the spins along c, the gap is 5.66 eV. The shifts are those of like states in PBEsol+U, at the edges' k-points and others near them in energy. They are found in a fixed potential, so any reordering of the d orbitals is left out. Self-consistent r²SCAN+U was tried first, but didn't finish, or didn't reach this state or find its like levels.", "The main G₀W₀ runs broaden the response by 0.1 eV, on 512 frequencies, and find the self-energy by VASP's spectral method, with their GW step on an unpatched build. Those for the basis's effect, of which only the differences are used, broaden it by 0.4 eV, on 128, with the same method and build. The numerical error has no term for either broadening, which can leave the gap too wide where the starting gap is narrow."]}, "run_times": {"this_property": ["VASP, G₀W₀@r²SCAN quasiparticle energies with ground states in r²SCAN+U and r²SCAN, 4 runs (8 atoms, spin-polarised): from 3.5 min (2×2×2 k-mesh, 272 bands, 100 eV screening cutoff) to 15 min (4 k-points, 272 bands, 100 eV screening cutoff) on 16 vCPUs (AMD EPYC), summing to 29 min.", "VASP, G₀W₀@r²SCAN quasiparticle energies with ground states in r²SCAN+U and r²SCAN (8 atoms, 4 k-points, 1,888 bands, 400 eV screening cutoff, spin-polarised): 14 min on 32 vCPUs (Intel Xeon).", "VASP, r²SCAN+U band energies with and without spin–orbit coupling, including ground states in r²SCAN+U and r²SCAN, with its SCF unconverged (8 atoms, 4 k-points, spin-polarised): 9.2 min on 16 vCPUs (AMD EPYC).", "VASP, PBEsol+U band energies with and without spin–orbit coupling, including ground states in r²SCAN+U, r²SCAN and PBEsol+U (8 atoms, 4 k-points, spin-polarised): 2.5 min on 16 vCPUs (AMD EPYC).", "Together these used 18 vCPU-hours."]}}